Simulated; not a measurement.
{"formula": "C16H6CoN10", "space_group": "P2_1/c", "property": "one free layer's structure and bands, and the energy to peel it off the crystal", "method": {"name": "r²SCAN+rVV10, with HSE06 for the gap that is marked so", "program": "dft", "known_error": "Layers with moments or a Hubbard U are all but untested against measurement, and in our tests of r²SCAN+rVV10 on others its exfoliation energies lay within the wide scatter of measurements for three crystals and 35% under the one measurement for a fourth, the gaps of 11 monolayers were on average a fifth narrower than tunnelling spectra give on a substrate (which itself narrows them), and the ionisation energies of three dichalcogenides were within 0.15 eV of the usual values on a substrate, so that with the narrow gaps their affinities came out 0.4 to 0.6 eV too large, while wide-gap BN's ionisation energy was 1.5 eV too small. Those tests were all without HSE06."}, "notes": ["X lies along the layer's a, and Y along its b.", "The layer's values leave out spin–orbit coupling.", "The free layer keeps the order of spins that it has within the crystal, and no other was tried.", "The shortest contact between the crystal's layers is N–H.", "The layer was relaxed with about 14 Å of vacuum between its images, keeping its symmetry, and wasn't tested for distortions or unstable vibrations. Its cell is converged to about 0.3% by its stress, with any steps made between relaxations in fixed cells.", "The space group and the ground state are the bulk crystal's, as are the sizes of the errors in the later notes, though their warnings about the method hold for the layer too.", "The remaining notes are on the crystal's structure and ground state.", "Without a U, the gap in r²SCAN+rVV10 of a compound with moments on an open d shell can be several times too narrow.", "r²SCAN+rVV10 can choose the wrong magnetic order, or give one to a crystal that really has none."], "caution": "Some of these results are doubtful; see the notes after them.", "values": {"exfoliation_energy_meV_per_Å2": 14.2, "exfoliation_energy_meV_per_atom": 26, "layer_band_gap_eV": 1.29, "layer_gap_is_direct": null, "layer_least_direct_gap_eV": 1.34, "layer_least_direct_gap_at": "Γ", "layer_band_gap_hse06_eV": 3.39, "layer_ionisation_energy_eV": 4.86, "layer_electron_affinity_eV": 3.56, "layer_magnetic_order": "antiferromagnetic", "layer_thickness_between_outermost_nuclei_Å": 8.17, "layer_strain_when_freed_percent": {"least": -0.3, "greatest": 1.8}, "layer_spacing_in_the_crystal_Å": 6.66, "shortest_contact_between_layers_Å": 2.46}, "structure": {"free_layer": {"layer_group_in_its_standard_setting": "p2_1/b11", "cell": {"a": 10.989, "b": 11.299, "gamma": 90.0}, "columns": ["element", "x", "y", "height_Å", "moment_within_its_sphere_μB"], "atoms": [["Co", 0.0, 0.5, 0.0, 2.56], ["Co", 0.5, 0.0, 0.0, -2.56], ["C", 0.2583, 0.6482, -3.261, 0.0], ["C", 0.7583, 0.8518, -3.261, 0.0], ["C", 0.165, 0.5973, -2.425, 0.0], ["C", 0.665, 0.9027, -2.425, 0.0], ["C", 0.0539, 0.9328, -1.615, 0.0], ["C", 0.5539, 0.5672, -1.615, 0.0], ["C", 0.4118, 0.4129, -1.279, 0.0], ["C", 0.9118, 0.0871, -1.279, 0.0], ["C", 0.2427, 0.0832, -0.82, 0.0], ["C", 0.7427, 0.4168, -0.82, 0.0], ["C", 0.0203, 0.0301, -0.72, 0.0], ["C", 0.5203, 0.4699, -0.72, 0.0], ["C", 0.1238, 0.1184, -0.608, 0.0], ["C", 0.6238, 0.3816, -0.608, 0.0], ["C", 0.0961, 0.236, -0.359, 0.0], ["C", 0.5961, 0.264, -0.359, 0.0], ["C", 0.4039, 0.736, 0.359, 0.0], ["C", 0.9039, 0.764, 0.359, 0.0], ["C", 0.3762, 0.6184, 0.608, 0.0], ["C", 0.8762, 0.8816, 0.608, 0.0], ["C", 0.4797, 0.5301, 0.72, 0.0], ["C", 0.9797, 0.9699, 0.72, 0.0], ["C", 0.2573, 0.5832, 0.82, 0.0], ["C", 0.7573, 0.9168, 0.82, 0.0], ["C", 0.0882, 0.9129, 1.279, 0.0], ["C", 0.5882, 0.5871, 1.279, 0.0], ["C", 0.4461, 0.4328, 1.615, 0.0], ["C", 0.9461, 0.0672, 1.615, 0.0], ["C", 0.335, 0.0973, 2.425, 0.0], ["C", 0.835, 0.4027, 2.425, 0.0], ["C", 0.2417, 0.1482, 3.261, 0.0], ["C", 0.7417, 0.3518, 3.261, 0.0], ["N", 0.0819, 0.8579, -2.334, 0.0], ["N", 0.5819, 0.6421, -2.334, 0.0], ["N", 0.0922, 0.5562, -1.743, 0.02], ["N", 0.5922, 0.9438, -1.743, -0.02], ["N", 0.3289, 0.3647, -1.728, 0.0], ["N", 0.8289, 0.1353, -1.728, 0.0], ["N", 0.3428, 0.0527, -0.988, -0.02], ["N", 0.8428, 0.4472, -0.988, 0.02], ["N", 0.068, 0.3332, -0.142, 0.02], ["N", 0.568, 0.1668, -0.142, -0.02], ["N", 0.432, 0.8332, 0.142, -0.02], ["N", 0.932, 0.6668, 0.142, 0.02], ["N", 0.1572, 0.5528, 0.988, 0.02], ["N", 0.6572, 0.9473, 0.988, -0.02], ["N", 0.1711, 0.8647, 1.728, 0.0], ["N", 0.6711, 0.6353, 1.728, 0.0], ["N", 0.4078, 0.0562, 1.743, -0.02], ["N", 0.9078, 0.4438, 1.743, 0.02], ["N", 0.4181, 0.3579, 2.334, 0.0], ["N", 0.9181, 0.1421, 2.334, 0.0], ["H", 0.2165, 0.696, -4.087, 0.0], ["H", 0.7165, 0.804, -4.087, 0.0], ["H", 0.3172, 0.5783, -3.642, 0.0], ["H", 0.8172, 0.9217, -3.642, 0.0], ["H", 0.3123, 0.7105, -2.677, 0.0], ["H", 0.8123, 0.7895, -2.677, 0.0], ["H", 0.1877, 0.2105, 2.677, 0.0], ["H", 0.6877, 0.2895, 2.677, 0.0], ["H", 0.1828, 0.0783, 3.642, 0.0], ["H", 0.6828, 0.4217, 3.642, 0.0], ["H", 0.2835, 0.196, 4.087, 0.0], ["H", 0.7835, 0.304, 4.087, 0.0]], "relaxed_in": "r²SCAN+rVV10"}, "bulk_crystal": {"cell": {"a": 7.39, "b": 11.33, "c": 10.795, "beta": 115.68}, "sites": [["Co", "2a", 0, 0, 0], ["C", "4e", 0.0431, 0.2356, 0.4142], ["C", "4e", 0.0889, 0.1191, 0.4008], ["C", "4e", 0.1071, 0.0311, 0.512], ["C", "4e", 0.1324, 0.0852, 0.2939], ["C", "4e", 0.1888, 0.0899, 0.6464], ["C", "4e", 0.2454, 0.5637, 1.0186], ["C", "4e", 0.347, 0.6065, 0.4289], ["C", "4e", 0.4673, 0.6656, 0.3731], ["N", "4e", 0.0077, 0.1673, 0.9307], ["N", "4e", 0.1658, 0.0552, 0.2025], ["N", "4e", 0.2553, 0.1409, 0.749], ["N", "4e", 0.2505, 0.5582, 0.4727], ["N", "4e", 0.3552, 0.637, 1.0217], ["H", "4e", 0.3772, 0.7312, 0.2973], ["H", "4e", 0.4096, 0.2102, 0.0433], ["H", "4e", 0.4711, 0.1021, 0.1744]], "relaxed_in": "r²SCAN+rVV10", "starting_structure": "a measured one from the Crystallography Open Database"}}, "ground_state": {"method": "r²SCAN+rVV10", "program": "dft", "energy_above_hull_meV_per_atom": 440, "magnetic_order": "antiferromagnetic"}, "notes_on_the_results": {"notes": ["The layer's gap comes out indirect, with its valence top at Γ and its conduction bottom at X, but by under 0.1 eV, too little for the method to settle.", "In HSE06, by the DFT code, at the same positions and without spin–orbit coupling, the layer's gap is 3.39 eV. The crystal's gap in HSE06 is 3.44 eV."]}, "run_times": {"this_property": ["r²SCAN+rVV10 single point, 10 runs (66 atoms, spin-polarised): from 41 s (24 k-points) to 55 s (6 k-points, cell with vacuum) on 16 vCPUs (AMD EPYC), summing to 8.2 min.", "r²SCAN+rVV10 relaxation in a fixed cell, 7 runs (66 atoms, spin-polarised): from 90 s (24 k-points, 9 steps) to 3.8 min (6 k-points, cell with vacuum, 15 steps) on 16 vCPUs (AMD EPYC), summing to 15 min.", "r²SCAN+rVV10 single point with band energies, 2 runs (66 atoms, 6 k-points, spin-polarised, cell with vacuum): 2.9 min (bands at 36 k-points) and 3.3 min (bands at 47 k-points) on 16 vCPUs (AMD EPYC).", "HSE06 single point with band energies, 2 runs (66 atoms, spin-polarised): 2.3 min (12 k-points, bands at 4 k-points) and 3.9 min (4 k-points, bands at 2 k-points, cell with vacuum) on 32 vCPUs (AMD EPYC).", "Together these used 11 vCPU-hours."]}}